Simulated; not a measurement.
{"formula": "C6H18Cl2MnN18O4", "space_group": "P3", "property": "band gap and magnetic moments under pressure", "method": {"name": "r²SCAN+rVV10, from cells of slightly less and more volume with the shape and atoms relaxed, at 0 K", "program": "dft", "known_error": "In our tests of r²SCAN on nine mostly stiff crystals without moments, the gap's dE/d ln V was on average 1.0 eV from the measured one and its dE/dP 7 meV per GPa, though a soft crystal's error per GPa can be many times that, and those tests say nothing of a magnet's slopes."}, "notes": ["Its molecules, chains or layers are only weakly bound to one another, so the modulus, and any slope per GPa, is rough.", "The remaining notes are on the crystal's structure and ground state.", "Without a U, the gap in r²SCAN+rVV10 of a compound with moments on an open d shell can be several times too narrow.", "r²SCAN+rVV10 can choose the wrong magnetic order, or give one to a crystal that really has none."], "caution": "The crystal's structure or ground state is in some doubt; see the notes after the results.", "values": {"gap_slope_with_pressure_meV_per_GPa": -102, "gap_slope_with_log_volume_eV": 2.28, "least_direct_gap_slope_with_log_volume_eV": 2.25, "log_moment_slope_with_log_volume": 0.0, "hydrostatic_bulk_modulus_GPa": 22.3}, "structure": {"cell": {"a": 9.263, "c": 6.138}, "sites": [["Mn", "1a", 0, 0, -0.0084], ["C", "3d", 0.0637, 0.4103, 0.5997], ["C", "3d", 0.3277, 0.025, 0.9205], ["O", "1b", "1/3", "2/3", 0.8813], ["O", "3d", 0.1914, 0.6776, 0.1961], ["N", "3d", 0.0372, 0.2184, 0.8233], ["N", "3d", 0.0935, 0.2876, 0.6174], ["N", "3d", 0.2415, 0.1246, 0.2098], ["N", "3d", 0.3602, 0.0851, 0.1253], ["N", "3d", 0.4359, 0.0124, 0.7841], ["N", "3d", 0.4671, 0.3963, 0.8287], ["H", "3d", 0.0289, 0.6509, 0.8254], ["H", "3d", 0.0928, 0.4927, 0.4617], ["H", "3d", 0.2163, 0.0815, 0.3662], ["H", "3d", 0.2916, 0.251, 0.2118], ["H", "3d", 0.4811, 0.1616, 0.1714], ["H", "3d", 0.4806, 0.3314, 0.7032], ["Cl", "1b", "1/3", "2/3", 0.1171], ["Cl", "1c", "2/3", "1/3", 0.4234]], "relaxed_in": "r²SCAN+rVV10", "starting_structure": "a measured one from the Crystallography Open Database"}, "ground_state": {"method": "r²SCAN+rVV10", "program": "dft", "energy_above_hull_meV_per_atom": 440, "band_gap_eV": 3.11, "magnetic_order": "ferromagnetic", "kind_of_order_is_decided_in_this_method": false}, "notes_on_the_results": {"notes": ["With 2% less and more volume (steps of 0.02 in ln V), and the shape and atoms relaxed, in the same magnetic order, the pressure changes by +0.48 and −0.42 GPa, which is a bulk modulus of 22.3 GPa. Each 1% of volume changes a by 0.39% and c by 0.23%.", "The r²SCAN+rVV10 gap changes by −47 meV when squeezed and by +44 meV when stretched, so dE/d ln V is 2.28 eV and dE/dP is −102.3 meV per GPa.", "The least direct gap changes by −47 meV when squeezed and by +43 meV when stretched, so its dE/d ln V is 2.25 eV and its dE/dP is −101.0 meV per GPa.", "The integral of the spin density's size, which is 0.10 μB per atom, changes by 0.00% when squeezed and by 0.00% when stretched, so d ln m/d ln V is 0.00. The net moment doesn't change.", "The remaining notes are on the crystal's structure and ground state.", "Its volume ends 6% smaller than in the measured structure from which it began. The calculation leaves out thermal and zero-point expansion.", "The magnetic order is undecided, since the lowest states are too close to rank with confidence."]}, "run_times": {"this_property": ["r²SCAN+rVV10 relaxation in a fixed cell, 7 runs (49 atoms, 96 k-points, spin-polarised): from 33 s (1 step) to 2.9 min (9 steps) on 16 vCPUs, summing to 11 min.", "r²SCAN+rVV10 single point with band energies, 3 runs (49 atoms, 96 k-points, spin-polarised): from 34 s to 1.8 min (both of those: bands at 17 k-points) on 16 vCPUs (Intel Xeon), summing to 3.7 min.", "Together these used 4.0 vCPU-hours."]}}